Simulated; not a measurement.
{"property": "energy of a planar fault", "host": "SiC", "host_structure": "4H", "fault": "double Shockley stacking fault (6,2) on (0 0 0 1)", "condition": "−2% of biaxial strain", "series": ["The double Shockley stacking fault (6,2) on (0 0 0 1) in 4H-SiC, by biaxial strain"], "definition": "The energy is the excess over the perfect crystal, for each unit of the fault's area. The fault's numbers are Zhdanov's, counted towards the Si face. The strain lies in the fault's plane, and the crystal is free along the normal.", "method": "r²SCAN, with plane waves and PAW, in a periodic cell of 40 atoms with no vacuum, and one fault in its 51 Å. The stacking defines the structure, so none was searched for. The atoms and the cell relaxed along the normal, keeping the threefold symmetry. The plane waves faded out smoothly about a cutoff of 390 eV, with Gaussian smearing of 0.01 eV, and energies are taken to zero width. It was relaxed on 9×9×1 k-points, and its energy is on 15×15×1. The DFT code's search for lower electronic states ran on each final structure, and included magnetic ones. HSE06, PBEsol and LDA repeated it as single points on r²SCAN's structures, at 390, 390 and 390 eV. The structures were scaled by 1.000 for PBEsol and 0.994 for LDA, which brings the pure host to that functional's own volume. HSE06 took the coarser mesh, and its energies add r²SCAN's change from that to the finer one. TASK gave band edges alone. There is no spin–orbit coupling, and no vibration or temperature. Neighbours are listed out to 2.30 Å, or to 1.22 times the nearest one's distance if that is more.", "known_errors": "Against measured intrinsic, I2 and single Shockley faults in 20 semiconductors, the median error was 10% (6 mJ/m²) in r²SCAN, 11% in HSE06, 18% in PBEsol and 29% in LDA. r²SCAN missed by a factor of 1.7 to 4.6 in ZnO, where it was low, and in GaN, InN, BeO, ZnS and ZnSe, where it was high. Other stackings' energies weren't checked. Cells half as long again moved 14 faults' energies by 1.2 mJ/m² (0.5%) on average, and at most by 9 (2.5%). The effect of strain or of carriers hasn't been checked against measurements.", "fault_energy_mJ_per_m2": {"r2SCAN": 20.9, "HSE06": 28.6, "PBEsol": 40.7, "LDA": 39.4}, "agreement": "The methods agree on the sign. They span 19.8, or 61% of their mean size.", "band_edges": {"about": "These are one-electron levels of the repeated cell, with no exciton. Each shift is from the perfect crystal's edge, aligned by the atoms' potentials midway between faults, and a narrowing over the gap means that the bands overlap. r²SCAN looked for the edges at the crystal's valleys and along lines of the plane's zone, and the other functionals took its best k-points, which are in the cell's first two reciprocal vectors. A share is a level's within 10 Å of a fault's middle, where 40% of the atoms lie. A level that the fault binds weakly or repels depends on the faults' spacing, and on the field that their steps of potential leave between them. A shift away from the gap comes from the repetition, and a lone fault has none. Against 12 measured falls of an exciton's energy at stacking faults, HSE06's narrowing had a median error of 23% (0.03 eV). It was within 15% for six of seven faults in 4H-SiC and 78% too large for the (4,1) fault, and 31 to 52% too small in GaN, ZnO and GaAs. Other boundaries' levels weren't checked. Cells half as long again moved five narrowings by 0.02 eV (14%) on average, and more than doubled 3C-SiC's, which is polar.", "HSE06": {"perfect_gap_eV": 2.986, "narrowing_eV": 0.638, "last_filled_level": {"shift_eV": 0.03, "share_near_a_fault": 0.41, "k_in_the_plane": [0.0, 0.0]}, "first_empty_level": {"shift_eV": -0.608, "share_near_a_fault": 0.98, "k_in_the_plane": [0.5, 0.0]}}, "r2SCAN": {"perfect_gap_eV": 2.449, "narrowing_eV": 0.612, "last_filled_level": {"shift_eV": 0.031, "share_near_a_fault": 0.43, "k_in_the_plane": [0.0, 0.0]}, "first_empty_level": {"shift_eV": -0.581, "share_near_a_fault": 0.98, "k_in_the_plane": [0.5, 0.0]}}, "TASK": {"perfect_gap_eV": 2.781, "narrowing_eV": 0.677, "last_filled_level": {"shift_eV": 0.039, "share_near_a_fault": 0.45, "k_in_the_plane": [0.0, 0.0]}, "first_empty_level": {"shift_eV": -0.638, "share_near_a_fault": 0.98, "k_in_the_plane": [0.5, 0.0]}}, "agreement_on_the_narrowing": "The methods agree on the sign. They span 0.065, or 10% of their mean size."}, "rise_in_an_electron's_potential_energy_across_the_fault_towards_the_cation_face_eV": {"r2SCAN": -0.216, "HSE06": -0.218, "PBEsol": -0.208, "LDA": -0.208}, "at_the_fault_r2SCAN": {"energy_for_each_cell_of_the_plane_meV": 10.3, "area_of_that_cell_ang2": 7.88, "on_the_coarser_mesh_mJ_per_m2": 21.0, "expansion_along_the_normal_ang": -0.013, "layers_by_cubic_or_hexagonal_stacking": "chchchchccccchchchch", "nearest_inequivalent_atoms": [{"element": "C", "height_ang": -4.11, "stacking": "cubic", "neighbours_ang": "3 Si at 1.856, 1 Si at 1.883", "bader_charge_e": -2.93}, {"element": "Si", "height_ang": -3.47, "stacking": "cubic", "neighbours_ang": "3 C at 1.856, 1 C at 1.884", "bader_charge_e": 2.93}, {"element": "C", "height_ang": -1.59, "stacking": "cubic", "neighbours_ang": "3 Si at 1.856, 1 Si at 1.884", "bader_charge_e": -2.93}, {"element": "Si", "height_ang": -0.94, "stacking": "cubic", "neighbours_ang": "3 C at 1.856, 1 C at 1.884", "bader_charge_e": 2.93}, {"element": "C", "height_ang": 0.94, "stacking": "cubic", "neighbours_ang": "3 Si at 1.856, 1 Si at 1.884", "bader_charge_e": -2.93}, {"element": "Si", "height_ang": 1.58, "stacking": "cubic", "neighbours_ang": "3 C at 1.856, 1 C at 1.884", "bader_charge_e": 2.93}, {"element": "C", "height_ang": 3.47, "stacking": "cubic", "neighbours_ang": "3 Si at 1.856, 1 Si at 1.884", "bader_charge_e": -2.93}, {"element": "Si", "height_ang": 4.11, "stacking": "cubic", "neighbours_ang": "3 C at 1.856, 1 C at 1.883", "bader_charge_e": 2.93}]}, "perfect_crystal_r2SCAN": {"space_group": "P6_3mc (186)", "unstrained_cell_to_which_the_indices_refer": {"a_ang": 3.078, "b_ang": 3.078, "c_ang": 10.076, "alpha": 90.0, "beta": 90.0, "gamma": 120.0}, "bulk_modulus_at_fixed_shape_and_sites_GPa": 227, "unstrained_gap_eV": 2.61, "stress_xx_yy_zz_GPa_tension_positive": [-13.6, -13.6, 0.0], "atoms": [{"element": "C", "neighbours_ang": "3 Si at 1.855, 1 Si at 1.889", "bader_charge_e": -2.92}, {"element": "Si", "neighbours_ang": "3 C at 1.855, 1 C at 1.884", "bader_charge_e": 2.93}, {"element": "C", "neighbours_ang": "3 Si at 1.857, 1 Si at 1.884", "bader_charge_e": -2.93}, {"element": "Si", "neighbours_ang": "3 C at 1.857, 1 C at 1.889", "bader_charge_e": 2.92}]}, "structure_r2SCAN": {"space_group": "R3m (160)", "cell_ang": [[3.016, 0.0, 0.0], [1.508, 2.612, 0.0], [-1.508, 0.871, 50.557]], "atoms_ang": ["Si 0.000 0.000 0.007", "C 1.508 2.612 1.890", "Si 1.508 0.871 2.535", "C 1.508 0.871 4.424", "Si 1.508 2.612 5.064", "C 1.508 2.612 6.947", "Si 3.016 1.741 7.592", "C 3.016 1.741 9.481", "Si 1.508 2.612 10.121", "C 1.508 2.612 12.004", "Si 1.508 0.871 12.649", "C 1.508 0.871 14.538", "Si 1.508 2.612 15.178", "C 1.508 2.612 17.061", "Si 3.016 1.741 17.706", "C 3.016 1.741 19.595", "Si 1.508 2.612 20.235", "C 1.508 2.612 22.118", "Si 1.508 0.871 22.760", "C 1.508 0.871 24.644", "Si 0.000 1.741 25.285", "C 0.000 1.741 27.169", "Si 1.508 2.612 27.811", "C 1.508 2.612 29.695", "Si 1.508 0.871 30.336", "C 1.508 0.871 32.219", "Si 0.000 1.741 32.865", "C 0.000 1.741 34.753", "Si 1.508 0.871 35.393", "C 1.508 0.871 37.276", "Si 1.508 2.612 37.922", "C 1.508 2.612 39.810", "Si 1.508 0.871 40.450", "C 1.508 0.871 42.333", "Si 0.000 1.741 42.979", "C 0.000 1.741 44.867", "Si 1.508 0.871 45.507", "C 1.508 0.871 47.390", "Si 1.508 2.612 48.036", "C 1.508 2.612 49.924"]}, "run_times": ["r²SCAN relaxation of the perfect crystal, in the DFT code (8 atoms): 12 s on 8 vCPUs (AMD EPYC).", "r²SCAN relaxation of a fault, with single points of it and of the perfect crystal, in the DFT code (40 atoms): 82 s on 16 vCPUs (AMD EPYC).", "HSE06 single points on r²SCAN's structures, in the DFT code (40 atoms): 18 s on one H200.", "PBEsol search for the perfect crystal's volume, in the DFT code (8 atoms): 4 s on 8 vCPUs (AMD EPYC).", "PBEsol single points on r²SCAN's structures, in the DFT code (40 atoms): 38 s on 16 vCPUs (AMD EPYC).", "LDA search for the perfect crystal's volume, in the DFT code (8 atoms): 5 s on 8 vCPUs (AMD EPYC).", "LDA single points on r²SCAN's structures, in the DFT code (40 atoms): 34 s on 16 vCPUs (AMD EPYC).", "TASK single points on r²SCAN's structures, in the DFT code (40 atoms): 78 s on 16 vCPUs (AMD EPYC)."]}